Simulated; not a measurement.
{"formula": "Zr3Ir2Au3", "space_group": "P-62m", "property": "electric field gradients and quadrupole couplings", "method": {"name": "r²SCAN", "program": "dft", "known_error": "These runs use's own PAW data, which differ from the ground state's."}, "notes": ["The gradients are for atoms at rest. Vzz is the tensor's principal value of largest size. A coupling is the size of eQVzz/h, for the isotope's tabulated quadrupole moment Q (Stone, IAEA, INDC(NDS)-0833, 2021).", "Spin–orbit coupling is left out, which can move the gradients at and beside Ir and Au. In our tests it moved some heavy elements' by next to nothing, and Bi's in Bi₂Se₃ by over half."], "caution": "Some of these results are doubtful; see the notes after them.", "structure": {"cell": {"a": 7.305, "c": 3.225}, "sites": [["Zr", "3f", 0.4088, 0, 0], ["Ir", "2d", "1/3", "2/3", 0.5], ["Au", "3g", 0.7721, 0, 0.5]], "relaxed_in": "r²SCAN", "starting_structure": "a guess, made by putting other elements into a known structure and scaling its cell"}, "values": {"sites": {"Zr": {"Vzz_1e21_V_per_m2": 8.73, "asymmetry": 0.25, "isotope": "91Zr", "quadrupole_coupling_size_MHz": 37.1, "highest_NQR_line_MHz": 11.0}, "Ir": {"Vzz_1e21_V_per_m2": 25.4, "asymmetry": 0.0, "isotope": "191Ir", "quadrupole_coupling_size_MHz": 501, "highest_NQR_line_MHz": 251}, "Au": {"Vzz_1e21_V_per_m2": 27.1, "asymmetry": 0.12, "Vzz_axis": "along c (towards a neighbouring Au)", "isotope": "197Au", "quadrupole_coupling_size_MHz": 358, "highest_NQR_line_MHz": 180}}}, "ground_state": {"method": "r²SCAN", "program": "dft", "energy_above_hull_meV_per_atom": 6, "magnetic_order": "none"}, "notes_on_the_results": {"notes": ["By Löwdin's projections in the DFT code, Au's d orbitals hold 9.62 electrons, and dxy + dx²−y² − (dxz + dyz)/2 − dz² is −0.05, with z along the axis of Vzz. These counts move charge from anions to cations, so they compare only between sites with like neighbours, and to about 0.03 electron. A positive imbalance makes Vzz more positive, but uneven p orbitals, which aren't counted, often outweigh it.", "The gradient at Au is less sure than the known error says. Those of linear gold(I) were 11 to 38% too small, and those of square-planar gold(III) up to 1.9 mm/s off, most of all where the measured one is near zero.", "The gradient at Ir is less sure than the known error says.", "At Zr and Ir, a coarser mesh of k-points may change the gradient by up to a quarter, or by 0.04 × 10²¹ V/m² where it is small."]}, "run_times": {"this_property": ["r²SCAN single point with electric field gradients (8 atoms, 3,025 k-points): 2.1 min on 4 vCPUs (Intel Xeon).", "r²SCAN single point with electric field gradients on a coarser k-mesh as a check (8 atoms, 1,620 k-points): 1.8 min on 4 vCPUs (Intel Xeon).", "r²SCAN single point (8 atoms, 735 k-points): 24 s on 4 vCPUs (AMD EPYC).", "Together these used 17 vCPU-minutes."]}}